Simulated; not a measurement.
{"property": "formation energy and charge levels of a defect in a 2D semiconductor or insulator", "host": "monolayer MoTe₂ (2H)", "formula": "MoTe2", "defect": "Cr on a site of Mo beside a vacancy on a site of Te", "symbol": "Cr_Mo–v_Te", "series": ["Atoms on a site of Mo, beside a vacancy on a site of Te, in monolayer MoTe₂, with what is put in changing", "Monolayers with Cr on the site of a cation beside a vacancy on the site of an anion, with the host changing"], "method": "Plane-wave PAW DFT in our DFT code, on a free-standing monolayer that repeats only in its plane, with no symmetry and no vibrations. r²SCAN+rVV10 made 108 rough relaxations in a cell of 36 sites at one k-point, from different sites, remade bonds, random moves and net spins, and from the lowest neutral shapes among 120 relaxations in the learned potential PET-MAD and in another. r²SCAN+rVV10 relaxed the lowest few at each charge in the main cell of 108 sites at Γ, and HSE06, which has no dispersion here, relaxed the lowest few of those, and each charge's shape at the next. r²SCAN+rVV10 also tried HSE06's lowest. rev-vdW-DF2 relaxed only r²SCAN+rVV10's lowest, or failing that HSE06's. Each of these three functionals has its own lattice, which is held. Forces were brought under 0.025 eV/Å. The charges from −2 to +2 were tried. The screened hybrid is a single point on HSE06's structure. It is r²SCAN with a share of exact exchange that follows the sheet's calculated screening, from 5% at short range to 100% at long range. Spin–orbit coupling is only in the values that name it, which are single points with any moment along the normal. Each listed charge's lowest state in the main cell was tested by our DFT code's search for lower electronic states. A charged cell is corrected to a lone defect by our own form of the dielectric-slab correction (after Komsa and others, Phys. Rev. X 4, 031044), with r²SCAN+rVV10's static polarisabilities and the far atoms' potentials. The large cell has 243 sites.", "lab_check_and_known_error": "This kind missed its lab check for levels, sites and ionisation energies, and passed it for the type of doping. The levels were measured by tunnelling in Mo and W dichalcogenides on substrates, while these sheets are free, and are themselves uncertain by 0.1 to 0.35 eV. With spin–orbit shifts added, HSE06's one-electron levels missed 21 measured depths by 0.30 eV on average (14% of the gap, against a mark of 10%), mostly by being shallower, and ordered 87% of clearly different pairs rightly. Its charge transition levels missed 12 by 0.29 eV (15%), the screened hybrid's by 0.27 (14%), and both ordered only 55% rightly. HSE06 had the measured type of doping in 24 of 26 cases, and the site, shape or spin in 10 of 14, some of them measured on thicker crystals, and two hosts' ionisation energies missed by 3% on average. Before doubtful measurements were set aside those were 25 of 29, 10 of 15 and, for three hosts, 6%. No formation energy was checked against a measurement. In r²SCAN+rVV10, and mostly in Mo and W dichalcogenides, a cell about twice as large moved formation energies and levels by 0.02 eV on average (under 1% of the mean energy or gap), though a shallow carrier's can move by 0.2. In that functional VASP repeated 49 formation energies to 0.02 eV on average (0.7% of their mean size), and 99 levels to under 0.01 eV (0.3% of the gap). In 59 cases from across this kind, a search with three times the starts found an HSE06 state that was over 0.1 eV lower (4% of a typical gap) at 10 of 195 charges, by up to 0.85 eV, though at none in a Mo or W dichalcogenide.", "definitions": "A defect counts as named while its guests stay near their sites and no other atom leaves its own by most of a bond. Other defects of the same atoms, such as swaps, weren't searched in full. Charge transition levels are thermodynamic, between the lowest shapes and spins found at each charge, and include the weakly screened energy of charging a sheet in vacuum. Of the band gaps, only the screened hybrid's and G₀W₀'s have that energy too, so a level just beyond another method's edge (a negative depth) can be inside a free sheet's gap. The screened hybrid's depths can be a few tenths of an eV too large, as its gap is mostly wider than G₀W₀'s and lacks spin–orbit coupling. A substrate or a dielectric would narrow the gap, and make donors and acceptors shallower. A carrier spreads over the cell if its mean weight on the outer half of the atoms is over 60% of that on all. A charge that is only such a carrier isn't counted, and a method that doesn't hold a charge has no value for its levels. A defect that is positive at mid-gap acts as a donor, and one that is negative as an acceptor, while a neutral one may still be a deep trap. There two charges are given where a level lies within 0.1 eV, and a neutral defect's spread carrier counts as given up. The screening length is 2π times the in-plane polarisability. One-electron levels are Kohn–Sham eigenvalues above that method's valence band, aligned by the far atoms with no charge correction. They're among the ten bands on either side of the last filled one, less those that spread over the cell. Without spin or spin–orbit coupling each holds two electrons. HSE06's solid reservoirs have r²SCAN+rVV10's cells, which are scaled to its own minimum unless they hold layers, chains or molecules. In a limit that is rich in one of the host's elements, the monolayer sets the other's, and no further compound is considered. A method in which the monolayer is unstable against its elements has no such limits. Heights count from the bent sheet, and nearest atoms are in Å from the defect's middle, with z along the normal. Moments are Hirshfeld's. A small v is a vacancy.", "notes": ["The functionals differ over magnetic metals, and HSE06 suits them least, so formation energies from metallic Cr are less sure, though the levels don't rest on that. In HSE06, r²SCAN+rVV10 and rev-vdW-DF2 that metal has 3.2, 2.4 and 0.7 μB, and a cohesion of 2.8, 3.7 and 4.3 eV an atom.", "Cr_Mo–v_Te(+1) has opposed moments in HSE06, which favours them, so it may be a broken-symmetry stand-in for the true spin state. Its largest moment is 3.2 μB there, and 2.9 in r²SCAN+rVV10.", "Cr_Mo–v_Te(0) has opposed moments in HSE06, which favours them, so it may be a broken-symmetry stand-in for the true spin state. Its largest moment is 3.2 μB there, and 2.9 in r²SCAN+rVV10.", "Cr_Mo–v_Te(-1) is counted, in r²SCAN+rVV10 and the runs that start from it, with a net spin of 3 μB and another shape. There: One Te lies 1.79 Å inwards and 0.13 Å sideways from a site of Te, with 1 Cr at 2.57 Å and 2 Mo at 2.58 Å. One Cr lies 0.66 Å sideways from a site of Mo, with 5 Te at 2.58 (×3) and 2.64 (×2) Å and 3 Mo at 3.01, 3.13 and 3.44 Å. A site of Te is empty, and around it Mo–Mo is 4.37 Å, against 3.54 Å in the perfect sheet. Of the host's atoms, these have drawn together: Mo–Mo from 3.54 to 3.16 Å (×2), Mo–Mo from 3.54 to 3.18 Å and Mo–Mo from 3.54 to 3.19 Å.", "Cr_Mo–v_Te(-1) has another spin within 0.05 eV in HSE06, so its spin is undecided.", "Cr_Mo–v_Te(-1) has opposed moments in HSE06, which favours them, so it may be a broken-symmetry stand-in for the true spin state. Its largest moment is 3.2 μB there, and 2.7 in r²SCAN+rVV10.", "Cr_Mo–v_Te(-2) has opposed moments in HSE06, which favours them, so it may be a broken-symmetry stand-in for the true spin state. Its largest moment is 3.1 μB there, and 2.9 in r²SCAN+rVV10.", "In HSE06 the level to the charge +2 lies well inside the valence band, and isn't listed.", "In the screened hybrid the charge -2 is stable over less than 0.15 eV, which is within the method's error."], "host_values": {"lattice_constants_Å": {"HSE06": [3.512], "r²SCAN+rVV10": [3.54], "rev-vdW-DF2": [3.538]}, "bonds_in_HSE06_Å": {"Mo–Te": [2.7]}, "band_gap_eV": {"HSE06": 1.57, "screened hybrid": 1.9, "r²SCAN+rVV10": 1.17, "rev-vdW-DF2": 1.11, "r²SCAN+rVV10 with spin–orbit coupling": 1.04, "G₀W₀ from r²SCAN, on HSE06's structure": 1.67}, "valence_band_from_the_vacuum_eV": {"HSE06": -5.22, "screened hybrid": -5.4, "r²SCAN+rVV10": -5.08, "rev-vdW-DF2": -5.08, "r²SCAN+rVV10 with spin–orbit coupling": -4.95}, "static_screening_length_in_r²SCAN+rVV10_Å": 67.6, "carriers_trapped_by_the_perfect_sheet": {"about": "In the same cells and methods, the sheet with no defect was searched for a pair of holes or of electrons that traps itself, from joined atoms and broken bonds, and in HSE06 for a single carrier, from a few distortions. A positive depth means that they are lower trapped than in the band, and a negative one that the state is metastable. No barrier to trapping was calculated, and none of this was checked against a measurement.", "states": [{"carriers": "an electron", "structure_in_HSE06": "No bond is made or broken. The largest moment is 0.78 μB, on Mo.", "transition": "(0/-1)", "below_the_conduction_band_eV": {"HSE06": -0.06, "screened hybrid": 0.02}}, {"carriers": "two electrons", "structure_in_HSE06": "No bond is made or broken. The largest moment is 0.80 μB, on Mo.", "transition": "(0/-2)", "below_the_conduction_band_eV": {"HSE06": -0.33, "screened hybrid": -0.24}}]}, "formation_energy_eV_per_formula_unit": {"HSE06": -1.0, "r²SCAN+rVV10": -0.66, "rev-vdW-DF2": -0.53}}, "formation_energy_when_neutral_eV": {"from bcc Cr, bcc Mo and solid Te (P3_121)": {"HSE06": 2.74, "r²SCAN+rVV10": 2.68, "rev-vdW-DF2": 2.99, "r²SCAN+rVV10 in the large cell": 2.67}, "on the two limits": "They are lower bounds, since a guest's own compounds with the host's elements may form first, which can raise them by several eV.", "Mo-rich, with Cr from bcc Cr": {"HSE06": 2.24, "r²SCAN+rVV10": 2.35, "rev-vdW-DF2": 2.72}, "Te-rich, with Cr from bcc Cr": {"HSE06": 1.74, "r²SCAN+rVV10": 2.02, "rev-vdW-DF2": 2.46}}, "energy_to_part_it_into_its_two_neutral_defects_eV": {"HSE06": 0.84, "r²SCAN+rVV10": 0.58, "rev-vdW-DF2": 0.06}, "charge_with_the_Fermi_level_at_mid_gap": {"HSE06": "0", "screened hybrid": "0", "r²SCAN+rVV10": "0", "rev-vdW-DF2": "0"}, "charges_stable_within_the_gap": {"HSE06": [1, 0, -1, -2], "screened hybrid": [1, 0, -1, -2]}, "charge_transition_levels": [{"transition": "(+1/0)", "from_the_vacuum_eV": {"HSE06": -4.97, "screened hybrid": -4.91, "r²SCAN+rVV10": -4.96, "rev-vdW-DF2": -4.99, "r²SCAN+rVV10 with spin–orbit coupling": -4.93, "r²SCAN+rVV10 in the large cell": -4.96}, "above_the_valence_band_eV": {"HSE06": 0.24, "screened hybrid": 0.49, "r²SCAN+rVV10": 0.12, "rev-vdW-DF2": 0.09, "r²SCAN+rVV10 with spin–orbit coupling": 0.01, "r²SCAN+rVV10 in the large cell": 0.11}, "below_the_conduction_band_eV": {"HSE06": 1.33, "screened hybrid": 1.42, "r²SCAN+rVV10": 1.06, "rev-vdW-DF2": 1.01, "r²SCAN+rVV10 with spin–orbit coupling": 1.03, "r²SCAN+rVV10 in the large cell": 1.06}}, {"transition": "(0/-1)", "caution": "Some of these results are doubtful; see the notes after them.", "from_the_vacuum_eV": {"HSE06": -4.23, "screened hybrid": -4.34, "r²SCAN+rVV10": -4.24, "rev-vdW-DF2": -4.24, "r²SCAN+rVV10 with spin–orbit coupling": -4.23, "r²SCAN+rVV10 in the large cell": -4.21}, "above_the_valence_band_eV": {"HSE06": 0.98, "screened hybrid": 1.06, "r²SCAN+rVV10": 0.83, "rev-vdW-DF2": 0.84, "r²SCAN+rVV10 with spin–orbit coupling": 0.72, "r²SCAN+rVV10 in the large cell": 0.87}, "below_the_conduction_band_eV": {"HSE06": 0.59, "screened hybrid": 0.84, "r²SCAN+rVV10": 0.34, "rev-vdW-DF2": 0.27, "r²SCAN+rVV10 with spin–orbit coupling": 0.32, "r²SCAN+rVV10 in the large cell": 0.31}, "notes_on_the_results": {"caution": ["At the charge -1, r²SCAN+rVV10 has another shape or spin than HSE06, and rev-vdW-DF2 starts from that."]}}, {"transition": "(-1/-2)", "caution": "Some of these results are doubtful; see the notes after them.", "from_the_vacuum_eV": {"HSE06": -3.82, "screened hybrid": -3.7, "r²SCAN+rVV10": -3.79, "rev-vdW-DF2": -3.64, "r²SCAN+rVV10 with spin–orbit coupling": -3.77, "r²SCAN+rVV10 in the large cell": -3.83}, "above_the_valence_band_eV": {"HSE06": 1.4, "screened hybrid": 1.7, "r²SCAN+rVV10": 1.28, "rev-vdW-DF2": 1.44, "r²SCAN+rVV10 with spin–orbit coupling": 1.17, "r²SCAN+rVV10 in the large cell": 1.25}, "below_the_conduction_band_eV": {"HSE06": 0.17, "screened hybrid": 0.21, "r²SCAN+rVV10": -0.11, "rev-vdW-DF2": -0.33, "r²SCAN+rVV10 with spin–orbit coupling": -0.13, "r²SCAN+rVV10 in the large cell": -0.08}, "notes_on_the_results": {"caution": ["In the screened hybrid the perfect sheet's own level for trapped electrons is deeper than this one or within 0.2 eV of it, so in this step the defect holds them little better, if at all. At the charge -1, r²SCAN+rVV10 has another shape or spin than HSE06, and rev-vdW-DF2 starts from that."]}}], "agreement_of_the_methods": "HSE06, r²SCAN+rVV10 and rev-vdW-DF2 agree on the sign of the formation energy from the elements, and span 0.31 eV, or 10% of the largest. HSE06, screened hybrid, r²SCAN+rVV10 and rev-vdW-DF2 agree on its charge at mid-gap. From the vacuum, the 4 functionals' (+1/0) levels span 0.08 eV, or 5% of HSE06's gap. From the vacuum, the 4 functionals' (0/-1) levels span 0.11 eV, or 7% of HSE06's gap. From the vacuum, the 4 functionals' (-1/-2) levels span 0.18 eV, or 11% of HSE06's gap.", "states": [{"charge": 1, "method": "HSE06", "net_spin_μB": 3, "structure": "One Te lies in the sheet's middle plane, bridging two atoms, with 2 Mo at 2.53 and 2.97 Å and 1 Cr at 2.72 Å. One Mo lies in the sheet's middle plane, in a hollow, with 2 Mo at 2.66 Å and 7 Te at 2.71 (×4), 2.92 (×2) and 2.97 Å. One Cr lies 0.40 Å sideways from a site of Mo, with 5 Te at 2.62 (×2), 2.65 (×2) and 2.72 Å and 2 Mo at 3.18 and 3.20 Å. A site of Te is empty. A site of Te is empty. A site of Mo is empty, and around it Te–Te is 3.60 (×2) and 3.94 (×2) Å, against 3.51 and 3.57 Å in the perfect sheet.", "largest_moments_μB": ["Cr 3.24", "Mo -0.38", "Mo 0.32", "Mo 0.23", "Mo 0.18", "Mo -0.16", "Te -0.09"], "Bader_charges_e": ["Te -0.44", "Mo +0.66", "Cr +0.84"], "one_electron_levels_in_the_gap_eV": {"HSE06": ["0.91: up, empty, 68% on Mo, 27% on Te, 6% on Cr", "1.10: up, empty, 62% on Mo, 31% on Te, 7% on Cr", "1.34: up, empty, 56% on Mo, 42% on Te", "1.41: up, empty, 70% on Mo, 27% on Te", "1.45: up, empty, 58% on Mo, 41% on Te", "1.56: up, empty, 73% on Mo, 27% on Te", "0.77: down, empty, 67% on Mo, 31% on Te", "0.96: down, empty, 65% on Mo, 32% on Te", "1.36: down, empty, 72% on Mo, 26% on Te", "1.40: down, empty, 69% on Mo, 31% on Te", "1.49: down, empty, 56% on Mo, 41% on Te"], "r²SCAN+rVV10 with spin–orbit coupling": ["0.35: empty", "0.48: empty", "0.51: empty", "0.65: empty", "0.80: empty", "0.85: empty", "0.91 (×2): empty", "0.94 (×2): empty"]}, "charge_correction_eV": 0.64, "nearest_atoms": ["Te 0.47 0.18 0.00", "Mo -2.13 1.62 0.00", "Cr 0.82 -2.52 0.00", "Mo 2.81 1.15 0.00", "Te 2.60 -3.09 1.83", "Te 2.60 -3.09 -1.83", "Te -0.99 -3.19 1.82", "Te -0.99 -3.19 -1.82", "Mo -2.46 4.26 0.00", "Mo -4.60 0.62 0.00", "Te -0.76 3.09 1.80", "Te -0.76 3.09 -1.81", "Te -2.76 -0.31 1.80", "Te -2.75 -0.31 -1.80", "Te -4.19 2.82 1.68", "Te -4.19 2.82 -1.68", "Mo 2.62 -5.14 0.00", "Mo -0.91 -5.22 0.00", "Mo 4.34 -2.03 0.00", "Te 4.34 -0.04 1.83", "Te 4.34 -0.05 -1.83", "Te 2.66 3.02 1.88", "Te 2.66 3.02 -1.88", "Mo -2.81 -2.33 0.00", "Mo 1.05 4.07 0.00", "Te 0.87 -6.19 1.78", "Te 0.87 -6.19 -1.78"], "next_states_found": [{"higher_by_eV": {"HSE06": 0.36}, "net_spin_μB": 3, "structure": "One Cr lies 0.16 Å along the normal and 0.34 Å sideways from a site of Mo, with 5 Te at 2.62, 2.65 (×2), 2.67 and 2.73 Å and 3 Mo at 3.22, 3.28 and 3.50 Å. A site of Te is empty, and around it Mo–Mo is 3.63 Å, against 3.51 Å in the perfect sheet. The two sites are 2.71 Å apart. Its moments are opposed (a broken-symmetry state), so this isn't a true gap between multiplets."}, {"higher_by_eV": {"HSE06": 0.4}, "net_spin_μB": 1, "structure": "One Cr lies 0.15 Å along the normal and 0.38 Å sideways from a site of Mo, with 5 Te at 2.64 (×2), 2.66 (×2) and 2.74 Å and 2 Mo at 3.22 Å. A site of Te is empty, and around it Mo–Mo is 3.66 Å, against 3.51 Å in the perfect sheet. The two sites are 2.71 Å apart. Its moments are opposed (a broken-symmetry state), so this isn't a true gap between multiplets."}]}, {"charge": 0, "method": "HSE06", "net_spin_μB": 2, "structure": "One Te lies in the sheet's middle plane, bridging two atoms, with 2 Mo at 2.54 and 2.94 Å and 1 Cr at 2.71 Å. One Mo lies in the sheet's middle plane, in a hollow, with 2 Mo at 2.66 Å and 7 Te at 2.69 (×2), 2.71 (×2), 2.92 (×2) and 2.94 Å. One Cr lies 0.41 Å sideways from a site of Mo, with 5 Te at 2.62 (×2), 2.64 (×2) and 2.71 Å and 2 Mo at 3.18 and 3.20 Å. A site of Te is empty. A site of Te is empty. A site of Mo is empty, and around it Te–Te is 3.57, 3.60 and 3.94 (×2) Å, against 3.51 and 3.57 Å in the perfect sheet.", "largest_moments_μB": ["Cr 3.21", "Mo -0.41", "Mo -0.24", "Mo -0.20", "Mo -0.15", "Mo 0.13", "Mo -0.09"], "Bader_charges_e": ["Te -0.47", "Mo +0.67", "Cr +0.85"], "one_electron_levels_in_the_gap_eV": {"HSE06": ["0.09: up, filled, 69% on Mo, 29% on Te", "1.05: up, empty, 69% on Mo, 26% on Te, 5% on Cr", "1.23: up, empty, 64% on Mo, 30% on Te, 7% on Cr", "1.46 (×2): up, empty, 72% on Mo, 28% on Te", "0.24: down, filled, 67% on Mo, 31% on Te", "1.00: down, empty, 65% on Mo, 32% on Te", "1.39: down, empty, 73% on Mo, 26% on Te", "1.45: down, empty, 68% on Mo, 31% on Te", "1.54 (×2): down, empty, 61% on Mo, 38% on Te"], "r²SCAN+rVV10 with spin–orbit coupling": ["0.03: filled", "0.18: filled", "0.56: empty", "0.62: empty", "0.74: empty", "0.89 (×2): empty", "0.92: empty", "0.97 (×2): empty"]}, "nearest_atoms": ["Te 0.45 0.17 0.00", "Mo -2.12 1.61 0.00", "Cr 0.80 -2.52 0.00", "Mo 2.77 1.20 0.00", "Te 2.60 -3.07 1.83", "Te 2.60 -3.07 -1.82", "Te -0.99 -3.19 -1.82", "Te -0.99 -3.20 1.82", "Mo -4.59 0.62 0.00", "Mo -2.44 4.25 0.00", "Te -0.73 3.07 1.79", "Te -0.73 3.07 -1.78", "Te -2.76 -0.31 -1.80", "Te -2.76 -0.31 1.80", "Te -4.17 2.82 -1.68", "Te -4.17 2.83 1.68", "Mo 2.62 -5.13 0.00", "Mo -0.91 -5.22 0.00", "Te 4.34 -0.02 1.80", "Te 4.34 -0.02 -1.81", "Mo 4.35 -2.03 0.00", "Mo -2.81 -2.34 0.00", "Te 2.70 3.06 1.88", "Te 2.70 3.06 -1.88", "Mo 1.08 4.06 0.00", "Te 0.88 -6.18 1.78", "Te 0.88 -6.18 -1.78"], "next_states_found": [{"higher_by_eV": {"HSE06": 0.25}, "net_spin_μB": 2, "structure": "One Cr lies 0.14 Å along the normal and 0.35 Å sideways from a site of Mo, with 5 Te at 2.63 (×2), 2.66 (×2) and 2.73 Å and 2 Mo at 3.24 and 3.27 Å. A site of Te is empty, and around it Mo–Mo is 3.67 Å, against 3.51 Å in the perfect sheet. The two sites are 2.71 Å apart. Its moments are opposed (a broken-symmetry state), so this isn't a true gap between multiplets."}, {"higher_by_eV": {"HSE06": 0.26}, "net_spin_μB": 4, "structure": "One Te lies 1.78 Å inwards and 0.08 Å sideways from a site of Te, with 2 Mo at 2.56 Å and 1 Cr at 2.58 Å. One Cr lies 0.64 Å sideways from a site of Mo, with 5 Te at 2.59 (×3) and 2.64 (×2) Å and 3 Mo at 2.99, 3.10 and 3.47 Å. A site of Te is empty, and around it Mo–Mo is 4.36 Å, against 3.51 Å in the perfect sheet. Of the host's atoms, these have drawn together: Mo–Mo from 3.51 to 3.09 Å, Mo–Mo from 3.51 to 3.13 Å, Mo–Mo from 3.51 to 3.14 Å and Mo–Mo from 3.51 to 3.16 Å. Its moments are opposed (a broken-symmetry state), so this isn't a true gap between multiplets."}]}, {"charge": -1, "method": "HSE06", "net_spin_μB": 1, "structure": "One Cr lies 0.13 Å along the normal and 0.28 Å sideways from a site of Mo, with 5 Te at 2.63 (×2), 2.66 (×2) and 2.72 Å and 2 Mo at 3.30 and 3.33 Å. A site of Te is empty, and around it Mo–Mo is 3.75 Å, against 3.51 Å in the perfect sheet. The two sites are 2.71 Å apart.", "largest_moments_μB": ["Cr 3.24", "Mo -1.37", "Mo 0.92", "Mo -0.59", "Mo -0.34", "Mo -0.28", "Mo -0.25"], "Bader_charges_e": ["Cr +0.84"], "one_electron_levels_in_the_gap_eV": {"HSE06": ["0.08: up, filled, 66% on Mo, 32% on Te", "1.27: up, empty, 60% on Mo, 31% on Te, 8% on Cr", "1.38: up, empty, 68% on Mo, 26% on Te, 6% on Cr", "0.16: down, filled, 60% on Mo, 36% on Te", "0.22: down, filled, 63% on Mo, 34% on Te", "1.49: down, empty, 76% on Mo, 23% on Te"], "r²SCAN+rVV10 with spin–orbit coupling": ["0.19 (×2): filled", "0.57: empty", "0.84: empty", "0.89: empty", "0.96: empty"]}, "charge_correction_eV": 0.65, "nearest_atoms": ["Cr 0.01 -1.16 -0.18", "Te -0.01 1.13 -1.66", "Te -1.74 -1.82 1.70", "Te 1.83 -1.94 -1.92", "Te 1.74 -1.84 1.72", "Te -1.84 -1.94 -1.90", "Mo -1.87 2.28 -0.14", "Mo 1.88 2.32 -0.14", "Mo 1.81 -3.92 -0.04", "Mo -1.83 -3.92 -0.04", "Te 3.44 1.15 1.73", "Te -3.46 1.16 1.73", "Te -1.73 4.16 1.77", "Te 1.72 4.17 1.78", "Mo 3.52 -0.86 -0.06", "Mo -3.57 -0.86 -0.07", "Te -0.01 -4.92 -1.79", "Te -0.01 -4.88 1.73"], "next_states_found": [{"higher_by_eV": {"HSE06": 0.02}, "net_spin_μB": 3, "structure": "One Cr lies 0.13 Å along the normal and 0.33 Å sideways from a site of Mo, with 5 Te at 2.63 (×2), 2.65 (×2) and 2.71 Å and 2 Mo at 3.29 Å. A site of Te is empty, and around it Mo–Mo is 3.82 Å, against 3.51 Å in the perfect sheet. The two sites are 2.71 Å apart. Its moments are opposed (a broken-symmetry state), so this isn't a true gap between multiplets."}, {"higher_by_eV": {"HSE06": 0.05}, "net_spin_μB": 5, "structure": "One Te lies 1.79 Å inwards and 0.15 Å sideways from a site of Te, with 2 Mo at 2.57 Å and 1 Cr at 2.58 Å. One Cr lies 0.70 Å sideways from a site of Mo, with 5 Te at 2.58, 2.60 (×2) and 2.62 (×2) Å and 2 Mo at 3.00 and 3.03 Å. A site of Te is empty, and around it Mo–Mo is 4.21 Å, against 3.51 Å in the perfect sheet. Of the host's atoms, these have drawn together: Mo–Mo from 3.51 to 3.12 Å (×2). Its moments are opposed (a broken-symmetry state), so this isn't a true gap between multiplets."}]}, {"charge": -2, "method": "HSE06", "net_spin_μB": 4, "structure": "One Te lies 1.79 Å inwards and 0.16 Å sideways from a site of Te, with 2 Mo at 2.58 Å and 1 Cr at 2.59 Å. One Cr lies 0.72 Å sideways from a site of Mo, with 5 Te at 2.59 and 2.62 (×4) Å and 2 Mo at 3.03 Å. A site of Te is empty, and around it Mo–Mo is 4.24 Å, against 3.51 Å in the perfect sheet. Of the host's atoms, these have drawn together: Mo–Mo from 3.51 to 3.14 Å (×2).", "largest_moments_μB": ["Cr 3.11", "Mo 1.33", "Mo 1.33", "Mo -0.54", "Mo -0.54", "Mo -0.31", "Mo -0.22"], "Bader_charges_e": ["Te -0.41", "Cr +0.84"], "one_electron_levels_in_the_gap_eV": {"HSE06": ["0.20: up, filled, 59% on Mo, 36% on Te, 5% on Cr", "0.28: up, filled, 67% on Mo, 29% on Te", "1.45: up, empty, 63% on Mo, 37% on Te", "1.55: up, empty, 60% on Mo, 28% on Te, 13% on Cr", "0.15: down, filled, 72% on Mo, 27% on Te", "0.32: down, filled, 69% on Mo, 29% on Te", "1.44: down, empty, 62% on Mo, 36% on Te"], "r²SCAN+rVV10 with spin–orbit coupling": ["0.14: filled", "0.24 (×2): filled", "0.28: filled", "0.98: empty", "1.04: empty"]}, "charge_correction_eV": 2.56, "nearest_atoms": ["Te 0.00 0.57 0.00", "Cr 0.00 -2.02 0.00", "Mo 2.12 2.03 0.00", "Mo -2.12 2.04 0.00", "Te 1.85 -2.35 1.82", "Te 1.85 -2.35 -1.82", "Te -1.85 -2.35 1.82", "Te -1.85 -2.35 -1.82", "Mo -1.90 -4.39 0.00", "Mo 1.90 -4.39 0.00", "Te 3.56 0.68 -1.83", "Te -3.56 0.68 1.83", "Te -3.56 0.68 -1.83", "Te 3.56 0.68 1.83", "Te 1.76 3.83 -1.90", "Te -1.76 3.83 -1.90", "Te 1.76 3.83 1.90", "Te -1.76 3.83 1.90", "Mo 3.63 -1.33 0.00", "Mo -3.63 -1.33 0.00", "Te 0.00 -5.32 1.72", "Te 0.00 -5.32 -1.72", "Mo 0.00 4.65 0.00"], "next_states_found": [{"higher_by_eV": {"HSE06": 0.08}, "net_spin_μB": 6, "structure": "One Te lies 1.79 Å inwards and 0.15 Å sideways from a site of Te, with 2 Mo at 2.57 and 2.59 Å and 1 Cr at 2.60 Å. One Cr lies 0.72 Å sideways from a site of Mo, with 5 Te at 2.61 (×3) and 2.62 (×2) Å and 2 Mo at 2.99 and 3.06 Å. A site of Te is empty, and around it Mo–Mo is 4.16 Å, against 3.51 Å in the perfect sheet. Of the host's atoms, these have drawn together: Mo–Mo from 3.51 to 3.06 Å and Mo–Mo from 3.51 to 3.14 Å. Its moments are opposed (a broken-symmetry state), so this isn't a true gap between multiplets."}, {"higher_by_eV": {"HSE06": 0.15}, "net_spin_μB": 2, "structure": "One Te lies 1.78 Å inwards and 0.19 Å sideways from a site of Te, with 2 Mo at 2.58 Å and 1 Cr at 2.63 Å. One Cr lies 0.79 Å sideways from a site of Mo, with 5 Te at 2.61 (×4) and 2.63 Å and 2 Mo at 2.97 Å. A site of Te is empty, and around it Mo–Mo is 4.26 Å, against 3.51 Å in the perfect sheet. Of the host's atoms, these have drawn together: Mo–Mo from 3.51 to 3.16 Å (×2). Its moments are opposed (a broken-symmetry state), so this isn't a true gap between multiplets."}]}], "lowest_neutral_shapes_of_the_search": [{"method": "r²SCAN+rVV10, roughly, in the small cell", "above_the_lowest_eV": 0.0, "net_spin_μB": 2, "structure": "One Te lies 1.78 Å inwards and 0.08 Å sideways from a site of Te, with 2 Mo at 2.56 and 2.59 Å and 1 Cr at 2.59 Å. One Cr lies 0.61 Å sideways from a site of Mo, with 5 Te at 2.59 and 2.62 (×4) Å and 3 Mo at 3.08 (×2) and 3.51 Å. A site of Te is empty, and around it Mo–Mo is 4.41 Å, against 3.54 Å in the perfect sheet. Of the host's atoms, these have drawn together: Mo–Mo from 3.54 to 3.09 Å and Mo–Mo from 3.54 to 3.15 Å."}, {"method": "r²SCAN+rVV10, roughly, in the small cell", "above_the_lowest_eV": 0.15, "net_spin_μB": 2, "structure": "One Te lies 1.79 Å inwards and 0.10 Å sideways from a site of Te, with 2 Mo at 2.55 and 2.60 Å and 1 Cr at 2.61 Å. One Cr lies 0.68 Å sideways from a site of Mo, with 5 Te at 2.58 (×2), 2.61 and 2.64 (×2) Å and 3 Mo at 2.98, 3.11 and 3.41 Å. A site of Te is empty, and around it Mo–Mo is 4.37 Å, against 3.54 Å in the perfect sheet. Of the host's atoms, these have drawn together: Mo–Mo from 3.54 to 3.13 Å and Mo–Mo from 3.54 to 3.17 Å."}, {"method": "r²SCAN+rVV10, roughly, in the small cell", "above_the_lowest_eV": 0.16, "net_spin_μB": 2, "structure": "One Cr lies 0.14 Å along the normal and 0.36 Å sideways from a site of Mo, with 5 Te at 2.62 (×2), 2.65 (×2) and 2.68 Å and 2 Mo at 3.26 Å. A site of Te is empty, and around it Mo–Mo is 3.69 Å, against 3.54 Å in the perfect sheet. The two sites are 2.71 Å apart."}, {"method": "r²SCAN+rVV10, roughly, in the small cell", "above_the_lowest_eV": 0.2, "net_spin_μB": 6, "structure": "One Te lies 1.79 Å inwards and 0.17 Å sideways from a site of Te, with 2 Mo at 2.56 and 2.60 Å and 1 Cr at 2.58 Å. One Cr lies 0.71 Å sideways from a site of Mo, with 5 Te at 2.58 and 2.62 (×4) Å and 2 Mo at 3.00 Å. A site of Te is empty, and around it Mo–Mo is 4.26 Å, against 3.54 Å in the perfect sheet. Of the host's atoms, these have drawn together: Mo–Mo from 3.54 to 3.12 Å and Mo–Mo from 3.54 to 3.17 Å (×2)."}], "run_times": ["r²SCAN+rVV10 single point in our DFT code (36 atoms): 14 s on 4 vCPUs (AMD EPYC).", "r²SCAN+rVV10 rough relaxations of the search, up to eight in turn, in our DFT code, 22 runs (35 atoms): 69 to 2,530 s each on 4 vCPUs (AMD EPYC, Intel Xeon).", "relaxations with a learned potential, and not DFT (35 atoms): 9 s on one shared H100.", "relaxations with the learned potential PET-MAD, and not DFT (35 atoms): 44 s on 16 vCPUs (Intel Xeon).", "r²SCAN+rVV10 single point in our DFT code, 7 runs (107 to 108 atoms): 43 to 562 s each on 16 vCPUs (AMD EPYC, Intel Xeon).", "r²SCAN+rVV10 relaxation in our DFT code, 29 runs (107 atoms): 150 to 846 s each on 16 vCPUs (AMD EPYC, Intel Xeon).", "HSE06 single point in our DFT code (108 atoms): 14 s on one H100.", "HSE06 relaxation in our DFT code, 28 runs (107 atoms): 633 to 3,616 s each on 16 vCPUs (AMD EPYC, AMD EPYC 9755, Intel Xeon, Intel Xeon 6975P-C).", "HSE06 relaxation in our DFT code (107 atoms): 29 s on one H100.", "HSE06 search for a lower electronic state in our DFT code, 6 runs (107 atoms): 61 to 196 s each on one H100.", "r²SCAN+rVV10 search for a lower electronic state in our DFT code, 6 runs (107 atoms): 530 to 1,179 s each on 16 vCPUs (AMD EPYC, Intel Xeon).", "screened hybrid single point in our DFT code (108 atoms): 31 s on one H200.", "screened hybrid single point with a search for a lower electronic state in our DFT code, 5 runs (107 atoms): 146 to 162 s each on one H100.", "rev-vdW-DF2 single point in our DFT code (108 atoms): 26 s on 16 vCPUs (AMD EPYC).", "rev-vdW-DF2 relaxation with a search for a lower electronic state in our DFT code, 5 runs (107 atoms): 174 to 816 s each on 16 vCPUs (AMD EPYC, Intel Xeon).", "r²SCAN+rVV10 spin–orbit single point in our DFT code (108 atoms): 15 s on one H200.", "r²SCAN+rVV10 spin–orbit single point with a search for a lower electronic state in our DFT code, 5 runs (107 atoms): 54 to 85 s each on one H100.", "r²SCAN+rVV10 single point in our DFT code (243 atoms): 141 s on 32 vCPUs (AMD EPYC).", "r²SCAN+rVV10 relaxation in our DFT code, 5 runs (242 atoms): 45 to 68 s each on one H100."]}